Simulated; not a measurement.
{"formula": "CaIrO3", "space_group": "Cmcm", "property": "a calculation that gave no result", "of": {"calculation": "a search for hops in a learned potential", "settings": {"ion": "O", "by": "interstitial"}}, "method": {"name": "a search for hops in a learned potential, for the crystal as relaxed in r²SCAN", "program": "UPET 0.3.1, and the DFT code"}, "notes": ["The remaining notes are on the crystal's structure and ground state.", "Without a U, r²SCAN can turn an insulating oxide or halide with moments into a metal.", "The magnetic orders were compared without spin–orbit coupling, which is strong on Ir, and can change which is lowest.", "r²SCAN can give a metal moments that are too large, or that the real one lacks, and can choose the wrong order."], "caution": "The crystal's structure or ground state is in some doubt; see the notes after the results.", "structure": {"cell": {"a": 3.17, "b": 9.778, "c": 7.288}, "sites": [["Ca", "4c", 0, 0.2483, 0.25], ["Ir", "4a", 0, 0, 0], ["O", "4c", 0, 0.9217, 0.25], ["O", "8f", 0, 0.3745, 0.5506]], "relaxed_in": "r²SCAN", "starting_structure": "a measured one from the Crystallography Open Database"}, "ground_state": {"method": "r²SCAN", "program": "dft", "energy_above_hull_meV_per_atom": 0, "magnetic_order": "antiferromagnetic", "kind_of_order_is_decided_in_this_method": false}, "notes_on_the_results": {"notes": ["No barrier is given for interstitial O, since the search in the learned potential failed to reach the saddle of a hop that may decide the barrier. So DFT had no sound path to calculate. The search ran in the learned potential PET-OMat, in a supercell of 100 atoms that repeats every 9.3 Å, with the crystal's lattice held. The interstitial and its saddles were then relaxed again in a cell of 300 atoms (15.8 Å), whose energies are given. The interstitial can rest in several forms. Form A is at (0.30, 0.13, 0.11), with 1 Ir at 1.90 Å, 1 Ca at 2.15 Å and 1 O at 1.42 Å. Form B, which is 0.09 eV higher, is at (0.50, 0.22, 0.04), with 1 O at 1.43 Å. Energies are counted from the interstitial's lowest form. The interstitial's lowest hops are one from form A to form A, in which 2 atoms move together, by 0.76 and 0.76 Å, with its saddle at 0.05 eV; one from form A to form B, in which 2 atoms move together, by 0.96 and 0.76 Å, at 0.79 eV; one from form A to form A, in which 2 atoms move, but not in step, by 3.45 and 0.76 Å, at 0.80 eV; one from form B to form B, in which 2 atoms move, but not in step, by 3.01 and 2.46 Å, at 1.57 eV; one from form A to form B, in which 2 atoms move, but not in step, by 2.58 and 2.27 Å, at 1.59 eV. Of 40 candidate hops, 15 were followed to a saddle. The search dropped 6 of the 40 beforehand, for lying over about 5 eV halfway or for sliding to another resting place. As the potential relaxes them, without DFT, the hops that it followed to a saddle cross the crystal along a at 0.80 eV, which is at best an upper limit. That figure doesn't count as a value. Halfway along, and roughly relaxed by the potential in the smaller cell, one hop whose saddle wasn't reached lies at 0.72 eV. The search broke down there, so that is no result. Its band had its highest image at 12.50 eV when given up, which is no result either. Every barrier, place, length and energy here, but the perfect crystal's, comes from structures that the learned potential relaxed and DFT didn't. Fixed settings of the search for hops, unless a run says otherwise: BFGS relaxes the defect's forms to 0.015 eV/Å or for 150 steps, whichever comes first. Each hop is first relaxed halfway along, in up to 5 of the roomiest ways past the atoms in between. Only hops that may bear on a barrier, and a few more, get a band, by one of those ways. Another way gets one only if its middle lies below that band's top, so a lower way can be missed. A band starts with 5 to 9 images between its ends, and has springs of 1 eV/Å² and the improved tangent. FIRE moves it to 0.3 eV/Å or for 25 steps, and then, with its top image climbing and looser limits for the others, to 0.04 eV/Å or for 80 steps. A band that passes a resting place is split there. A top image that hasn't settled is then moved on its own, by BFGS. A hop is given up if its ends relax to other places, if over 0.12 eV/Å is left on its top image, or if an atom jumps over 2.2 Å between images. In a larger cell BFGS relaxes each form and saddle to 0.01 eV/Å or for 110 steps, with a saddle kept from moving along its unstable mode, or along its band if none is found. It counts as lost there if its fastest atom's distance to one of its 4 nearest neighbours changes by over 0.3 Å. Any band still running 120 minutes into the search is stopped, and so is any relaxation at 180 minutes. Fixed settings of the denser bands in PET-OMat: up to 12 hops that still have no saddle, and may decide the easiest path or the barrier that was asked for, get such bands from two starts, and keep the lower. Those have 7 to 35 images between their ends, whatever number the run has set, and springs of 5 eV/Å². FIRE moves them whole for up to 250 steps, and only then do their top images climb, by BFGS. They are given up 220 minutes into the search, and in this potential the search's other two limits on time are 180 minutes longer than usual. Within one search, any second potential only recalculates the energies, with no atom moved, and its figures aren't given here.", "The remaining notes are on the crystal's structure and ground state.", "Learned potentials relaxed some other structures of this formula and put them higher, and DFT didn't calculate them, so one may still be lower.", "The magnetic order is undecided, since the lowest states are too close to rank with confidence.", "Spin–orbit coupling takes the ground state's density of states at the Fermi level from 0.24 to 0.34 per eV per atom."]}, "run_times": {"this_calculation": ["The learned potential PET-OMat, relaxations and nudged elastic bands for an interstitial's hops, then single points of the smaller cell in MACE-MPA-0 (101 atoms, at least 15 paths, minima and saddles relaxed again with 301 atoms): 4.3 h on 16 vCPUs (AMD EPYC)."]}}